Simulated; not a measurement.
{"formula": "VFe4", "space_group": "I4/m", "property": "magnetocrystalline anisotropy and orbital moments", "method": {"name": "r²SCAN with spin–orbit coupling, in the projected form, by second variation, summed by tetrahedra, without the spins' canting", "program": "dft", "known_error": "On 20 ferromagnetic metals in our tests, given their measured structures and orders, it had the measured easy direction for 16 and the anisotropy constant within a factor of two for 10, but another order can reverse its sign. r²SCAN has no unique form for spins that can tilt. On 60 random magnets with small cells, in the DFT code but with smearing, older PAW data and coarser k-meshes, the spin–orbit part in its multicollinear form, which we trust less, differed from the projected form's by a median of 21%, and had the other sign for 6."}, "notes": ["In the calculated order, spins are parallel out to 2.48 Å, and opposed in all of the Fe–V pairs at 2.51 Å and in none of the Fe–Fe pairs at 2.84 Å. The real crystal's pattern can be another.", "The anisotropy field is 2K/M, the magnetic hardness is √(K/μ₀M²), and the bound on the energy product is for a coercivity as large as that field.", "The anisotropy is for 0 K, and includes the dipolar energy. We haven't tested the orbital moments against measurements.", "The remaining notes are on the crystal's structure and ground state.", "r²SCAN puts the magnetic metals Cr, Fe and Co too low in energy beside many of their compounds, so one that has been made can seem unstable, most of all where that element is among its competing phases.", "r²SCAN can give a metal moments that are too large, or that the real one lacks, and can choose the wrong order."], "structure": {"cell": {"a": 6.412, "c": 2.909}, "sites": [["V", "2a", 0, 0, 0], ["Fe", "8h", 0.1976, 0.3996, 0]], "relaxed_in": "r²SCAN", "starting_structure": "a calculated one from the Alexandria database"}, "values": {"anisotropy_constant_MJ_per_m3": 0.51, "anisotropy_energy_meV_per_magnetic_atom": 0.038, "easy_axis": "c", "direction_is_clear_of_the_k_point_error": true, "anisotropy_field_T": 0.83, "magnetic_hardness_parameter": 0.52, "bound_on_the_energy_product_kJ_per_m3": 478, "spin_magnetisation_T": 1.55, "orbital_moments_μB": {"spins along c": {"V": -0.029, "Fe": 0.05}, "spins along a": {"V": -0.027, "Fe": 0.048}}}, "ground_state": {"method": "r²SCAN", "program": "dft", "energy_above_hull_meV_per_atom": 9, "magnetic_order": "ferrimagnetic"}, "notes_on_the_results": {"notes": ["Spin–orbit coupling is added to the collinear state by second variation. In r²SCAN the spin moments within atomic spheres are V −1.65, Fe 2.63 μB. The magnetic atoms are taken to be those of V and Fe.", "The easy axis is c. Spins at right angles to it, along a, cost 0.0383 meV per magnetic atom more, so K = 0.51 MJ/m³, to within about 0.02 from the k-points and how they are summed.", "In meV per magnetic atom, the energy along a less that along c is made of +0.0175 from spin–orbit coupling in second variation with smearing, −0.0006 from removing the smearing and +0.0214 from the dipolar fields between the atoms (without a sample's shape). Half the change in each element's spin–orbit energy is V +0.0018, Fe +0.0159. That splits what two elements cause together equally between them, and would add up to the first part if second order were exact.", "Orbital moments are means over a site's atoms, projected on orthogonalised (Löwdin) atomic orbitals, in second variation, and positive where parallel to the atom's spin.", "The dipolar part is summed over the spin density of the run without spin–orbit coupling. It leaves out each atom's field on itself, taking an atom to be all the points that lie nearest to it. With touching spheres as the atoms, it would be +0.0215 meV per magnetic atom, in place of +0.0214.", "In its projected form, r²SCAN sees the spin density only along the direction that is being tested, so a tilt of the spins away from that direction has no exchange field. Symmetry lets the spins cant when they lie along some of these directions. The projected form leaves out the energy of that canting, which can exceed the whole anisotropy, and reverse its sign.", "The finest k-mesh has 5,184 points. The directions' energies are summed on it by tetrahedra, which have no smearing but converge more slowly with the k-mesh. The density, the spin and orbital moments and the elements' shares have a Gaussian smearing of 0.1 eV. The PAW data and the cutoff, of 561 eV, are the defaults of the DFT code."]}, "run_times": {"this_property": ["r²SCAN single point (5 atoms, 648 k-points, spin-polarised): 16 s on 4 vCPUs (Intel Xeon).", "NumPy and SciPy, dipolar sum over the spin density: 3 s on 4 vCPUs (Intel Xeon).", "r²SCAN single point with force-theorem magnetic anisotropy, continued from the converged state (5 atoms, 648 k-points, 5,184-point k-mesh for the non-self-consistent bands, spin-polarised): 2.7 min on 4 vCPUs (Intel Xeon).", "Together these used 12 vCPU-minutes."]}}